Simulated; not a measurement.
{"formula": "GaAl7N8", "space_group": "Cm", "property": "phonon spectrum", "method": {"name": "harmonic phonons by finite displacements in r²SCAN", "program": "The DFT code for the forces and phonopy 4.13 for the interpolation, with our own scripts for the force constants and sums", "known_error": "In our tests of r²SCAN on insulators without moments, the highest optical frequency at Γ, without any longitudinal shift, was typically 1.3% from the measured one (91 crystals) and the entropy at 298 K 1.2% (62), with nine in ten within about 6 and 4%, but one soft polar mode was 30% too low."}, "notes": ["The force constants are from frozen waves at 6 distinct wavevectors, on a superlattice that is at least 11 Å across.", "The LO–TO splitting is from Born charges and ε∞ found by perturbation theory with r²SCAN.", "The optical frequencies at Γ are without the shift of the longitudinal modes.", "The sums over the modes are given whether or not the crystal survives to each temperature, and leave out anharmonicity and thermal expansion.", "An instability between the calculated wavevectors could be missed, as could a weak one to a uniform strain.", "The Debye temperature is that of a Debye spectrum with the same mean frequency, and can lie far from the usual one, which rests on the sound waves.", "The dispersion's lines are in the reciprocal axes of the conventional cell, and run from Γ up to the wave that doubles the primitive cell. A point with * is interpolated, which is least sure for the lowest branches, and can make a real mode imaginary. At ζ = 0 the longitudinal modes have their shift for that direction.", "Wavevectors q are in the reciprocal axes of the conventional cell.", "The remaining notes are on the crystal's structure and ground state.", "The gap in r²SCAN is typically 20 to 30% too narrow, by our tests."], "values": {"has_imaginary_modes": false, "highest_frequency_cm-1": 904, "optical_frequencies_at_gamma_cm-1": [192, 204, 213, 238, 265, 269, 282, 283, 295, 304, 306, 306, 339, 393, 471, 511, 514, 530, 562, 570, 575, 611, 622, 630, 641, 658, 658, 661, 662, 665, 668, 672, 673, 676, 678, 684, 685, 685, 726, 734, 735, 736, 736, 740, 755], "highest_longitudinal_frequency_at_gamma_cm-1": 904, "frequencies_at_zone_boundary_cm-1": {"q = (0, 0, 1/2)": [144, 153, 170, 185, 221, 231, 240, 267, 277, 282, 308, 322, 340, 369, 378, 380, 396, 398, 457, 476, 508, 525, 528, 531, 597, 623, 626, 630, 640, 646, 651, 662, 664, 676, 678, 683, 688, 695, 699, 704, 722, 728, 741, 747, 747, 753, 849, 865], "q = (1, 0, 1/2)": [147, 149, 177, 178, 209, 214, 224, 269, 273, 294, 305, 311, 324, 340, 345, 354, 390, 410, 464, 483, 516, 519, 549, 569, 618, 624, 628, 651, 657, 660, 660, 664, 666, 669, 672, 674, 675, 683, 684, 688, 728, 734, 735, 737, 752, 758, 820, 838], "q = (1/2, 1/2, 0)": [162, 166, 198, 199, 218, 245, 259, 269, 294, 314, 337, 342, 360, 364, 365, 369, 391, 401, 447, 452, 479, 482, 504, 530, 607, 623, 637, 642, 644, 651, 656, 660, 667, 672, 675, 684, 686, 691, 698, 703, 717, 724, 749, 757, 767, 772, 838, 854], "q = (1/2, 1/2, 1/2)": [162, 165, 196, 200, 220, 245, 260, 268, 294, 313, 335, 346, 358, 364, 368, 369, 393, 401, 445, 450, 476, 483, 505, 530, 605, 623, 635, 644, 649, 650, 655, 660, 668, 673, 676, 684, 687, 691, 697, 703, 717, 725, 752, 756, 767, 767, 837, 855], "q = (1, 0, 0)": [186, 204, 212, 253, 253, 257, 278, 282, 292, 300, 302, 317, 369, 378, 389, 411, 420, 421, 421, 426, 429, 441, 482, 500, 619, 622, 647, 650, 653, 658, 660, 662, 669, 669, 674, 675, 682, 686, 697, 704, 707, 717, 767, 774, 797, 806, 814, 819]}, "dispersion_cm-1": {"(ζ, 0, 0)": {"ζ = 0": [0, 0, 0, 192, 205, 213, 238, 265, 269, 282, 283, 295, 304, 306, 306, 339, 393, 472, 512, 514, 531, 563, 570, 575, 617, 630, 634, 650, 658, 660, 661, 664, 665, 669, 673, 675, 678, 684, 684, 685, 726, 734, 735, 736, 736, 740, 755, 893], "ζ = 1/2*": [124, 135, 187, 203, 227, 242, 245, 256, 264, 287, 296, 314, 326, 343, 350, 365, 371, 457, 468, 474, 503, 531, 542, 542, 615, 619, 630, 644, 650, 653, 660, 662, 667, 668, 673, 677, 680, 684, 689, 694, 721, 731, 738, 758, 762, 769, 797, 869], "ζ = 1": [186, 204, 212, 253, 253, 257, 278, 282, 292, 300, 302, 317, 369, 378, 389, 411, 420, 421, 421, 426, 429, 441, 482, 500, 619, 622, 647, 650, 653, 658, 660, 662, 669, 669, 674, 675, 682, 686, 697, 704, 707, 717, 767, 774, 797, 806, 814, 819]}, "(0, ζ, 0)": {"ζ = 0": [0, 0, 0, 192, 204, 213, 238, 265, 270, 282, 283, 295, 304, 306, 306, 339, 393, 471, 511, 516, 530, 562, 570, 575, 611, 622, 634, 641, 658, 658, 662, 664, 667, 668, 672, 676, 676, 684, 685, 685, 726, 734, 735, 735, 736, 740, 755, 903], "ζ = 1/2*": [148, 156, 205, 224, 234, 270, 272, 277, 300, 311, 314, 316, 328, 335, 361, 373, 417, 432, 461, 468, 476, 479, 487, 503, 611, 620, 641, 646, 655, 656, 661, 663, 668, 671, 675, 678, 681, 687, 695, 700, 715, 729, 743, 770, 786, 788, 793, 867], "ζ = 1": [186, 204, 212, 253, 253, 257, 278, 282, 292, 300, 302, 317, 369, 378, 389, 411, 420, 421, 421, 426, 429, 441, 482, 500, 619, 622, 647, 650, 653, 658, 660, 662, 669, 669, 674, 675, 682, 686, 697, 704, 707, 717, 767, 774, 797, 806, 814, 819]}, "(0, 0, ζ)": {"ζ = 0": [0, 0, 0, 192, 205, 213, 238, 265, 269, 282, 283, 295, 304, 306, 306, 339, 393, 472, 511, 514, 530, 563, 570, 575, 612, 626, 630, 641, 658, 658, 661, 664, 665, 669, 673, 674, 678, 684, 684, 685, 726, 734, 735, 736, 736, 740, 755, 904], "ζ = 1/4*": [87, 88, 154, 190, 206, 233, 240, 268, 269, 272, 280, 315, 316, 339, 342, 344, 409, 432, 489, 499, 520, 548, 552, 557, 605, 626, 627, 635, 648, 652, 656, 663, 663, 665, 677, 679, 682, 688, 689, 695, 722, 729, 737, 742, 744, 747, 804, 892], "ζ = 1/2": [144, 153, 170, 185, 221, 231, 240, 267, 277, 282, 308, 322, 340, 369, 378, 380, 396, 398, 457, 476, 508, 525, 528, 531, 597, 623, 626, 630, 640, 646, 651, 662, 664, 676, 678, 683, 688, 695, 699, 704, 722, 728, 741, 747, 747, 753, 849, 865]}}, "density_of_states": {"bin_width_cm-1": 50, "percent_of_modes": [0, 0, 1, 4, 7, 8, 7, 6, 4, 5, 5, 1, 10, 22, 9, 5, 3, 1, 0]}, "mean_frequency_cm-1": 518, "mean_frequency_by_element_cm-1": {"Ga": 247, "Al": 436, "N": 623}, "debye_temperature_of_the_mean_frequency_K": 993, "widest_gap_cm-1": 22, "branch_groups": [{"branches": 24, "range_cm-1": [0, 575], "kinetic_energy_percent": {"Al": 68, "N": 20, "Ga": 12}}, {"branches": 24, "range_cm-1": [597, 904], "kinetic_energy_percent": {"N": 80, "Al": 20}}], "zero_point_energy_meV_per_atom": 96.2, "vibrational_free_energy_meV_per_atom": {"50 K": 96, "100 K": 96, "200 K": 92, "298 K": 84, "600 K": 29, "1000 K": -95}, "vibrational_entropy_J_per_K_mol_atoms": {"50 K": 0.2, "100 K": 1.3, "200 K": 5.6, "298 K": 10.6, "600 K": 23.8, "1000 K": 35.5}, "isochoric_heat_capacity_J_per_K_mol_atoms": {"50 K": 0.6, "100 K": 3.2, "200 K": 10.0, "298 K": 15.2, "600 K": 21.7, "1000 K": 23.7}, "isochoric_specific_heat_at_298_K_J_per_g_K": 0.656, "mean_on_site_force_constant_N_per_m": {"Ga": 320, "Al": 350, "N": 343}, "rms_displacement_along_one_axis_at_298_K_Å": {"Ga": 0.055, "Al": 0.056, "N": 0.058}, "rms_displacement_along_one_axis_at_0_K_Å": {"Ga": 0.034, "Al": 0.042, "N": 0.048}, "rms_displacement_by_axis_at_298_K_Å": {"Ga": {"a": 0.056, "b": 0.055, "c": 0.055}, "Al": {"a": 0.057, "b": 0.055, "c": 0.056}, "N": {"a": 0.059, "b": 0.058, "c": 0.059}}}, "structure": {"cell": {"a": 10.018, "b": 6.231, "c": 7.364, "beta": 132.88}, "sites": [["Ga", "2a", 0, 0, 0], ["Al", "2a", 0.0854, 0, 0.6667], ["Al", "2a", 0.5012, 0, 0.0005], ["Al", "2a", 0.5827, 0, 0.666], ["Al", "4b", 0.2511, 0.2502, 0.5007], ["Al", "4b", 0.3348, 0.2494, 0.1681], ["N", "2a", 0.3109, 0, 0.0007], ["N", "2a", 0.3929, 0, 0.6667], ["N", "2a", 0.8053, 0, 1], ["N", "2a", 0.8928, 0, 0.6602], ["N", "4b", 0.0613, 0.2506, 0.5007], ["N", "4b", 0.1471, 0.2547, 0.1709]], "relaxed_in": "r²SCAN", "starting_structure": "an ordered model of a disordered alloy, made by putting other elements into a structure from the Materials Project or the Crystallography Open Database and relaxing it with the learned potential PET-OMat"}, "ground_state": {"method": "r²SCAN", "program": "dft", "energy_above_hull_meV_per_atom": 3, "magnetic_order": "none"}, "notes_on_the_results": {"notes": ["The zone's boundary is listed only where a wave doubles the cell. The softest mode there has 53% of its kinetic energy on Ga, 27% on Al and 20% on N, and moves the atoms mostly along b. Ga moves furthest."]}, "run_times": {"this_property": ["r²SCAN single point, 57 runs (16 atoms, 4×4×4 k-mesh): 8 to 19 s each on 4 vCPUs, summing to 11 min.", "r²SCAN single point, 180 runs (32 atoms, 32 k-points): 5 to 12 s each on 16 vCPUs, summing to 23 min.", "r²SCAN DFPT permittivity and Born charges with their ground state (16 atoms, 63 k-points, further k-points of its own for the field's response): 26 s on 4 vCPUs (Intel Xeon 6975P-C).", "phonopy, phonon spectrum and thermal properties from given force constants (16 atoms): 28 s on 4 vCPUs (Intel Xeon).", "phonopy, phonon density of states from given force constants (16 atoms): 13 s on 4 vCPUs (Intel Xeon).", "phonopy, phonon dispersion from given force constants (16 atoms): 1 s on 4 vCPUs (Intel Xeon).", "Together these used 7.0 vCPU-hours."]}}